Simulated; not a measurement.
{"material": "Sb(0001) on MoB₂(10−14) (rhombohedral MoB₂ structure)", "family": "metal films on borides", "design": {"metal": "Sb(0001)", "substrate": "MoB2(10-14)"}, "interface": "Sb(0001) on MoB₂(10−14) (rhombohedral MoB₂ structure)", "metal_structure": "α-arsenic", "model": "A clean film on a clean face, at 0 K. It is strained to a common cell with at least six of its atoms to a layer, and never to a smaller one or a multiple of that, even where the two lattices match, so it usually meets the face at many different sites. The work of adhesion is the work to part them, or twice the metal's surface energy if that is less. The contact angle follows from it by the Young–Dupré equation.", "method": "r²SCAN+rVV10 with PAW at 450 eV, in the DFT code. The learned potential PET-MAD searched for the face's reconstruction and the film's placing, and DFT relaxed the lowest that it found, with the ceramic's lower half held and the film's outer layers rigid. There is no dipole correction. Each material's crystal and surface energy, and an insulator's band edges, were calculated once beforehand, and aren't among this design's timed runs.", "check_against_measurements": {"summary": "The work of adhesion was compared with published wetting, mostly read at second hand (Samsonov 1973, Passerone 2006 and 2007, and others). Nearly all is of liquid drops, whose works were divided by 0.78, the median ratio of the liquids' measured tensions to the calculated surface energies. On 18 pairs, changes were 1.21 J/m² off, against 1.36 for predicting none. All 18 were calculated to wet fully, though 13 were measured at over 90°, perhaps on oxidised faces. Each value is then twice the metal's surface energy, whatever the substrate. With one disputed pair, Cu on TiB₂, the method is no better than predicting no change. The height is unchecked. Those pairs are all on TiB₂, ZrB₂ and HfB₂, so the other borides are unchecked, as are films of Sb, Bi and compounds.", "properties": {"work of adhesion": {"bar": "missed, with an error in a change of 1.21 J/m² where at most 0.45 was allowed, and 55% of signs right where 80% were needed", "least_change_taken_as_resolved": "1.3 J/m²"}}}, "warnings": ["To fit the cell, the film is strained by over 7% in one direction, far more than a thick film would hold. The work to part is that strained film's, while the metal's surface energy, which sets the contact angle and caps the work of adhesion, is the unstrained one."], "work_of_adhesion_J_per_m2": 0.6, "work_to_part_J_per_m2": 1.21, "work_to_part_before_sides_relax_J_per_m2": 1.49, "work_to_part_by_PET_MAD_J_per_m2": 0.74, "given_back_as_sides_relax_J_per_m2": {"film": 0.18, "ceramic": 0.1}, "contact_angle_degrees": 0, "metal_surface_energy_J_per_m2": 0.3, "ceramic_surface_energy_mean_of_both_faces_J_per_m2": 2.72, "first_layer_above_highest_ceramic_atom_angstrom": 2.26, "first_layer_to_nearest_ceramic_atom": {"Sb–B": {"least_angstrom": 2.95, "mean_angstrom": 3.07, "film_atoms": 6, "film_atoms_near_the_least": 6, "near_means_within_angstrom": 0.35}, "Sb–Mo": {"least_angstrom": 2.72, "mean_angstrom": 2.86, "film_atoms": 6, "film_atoms_near_the_least": 6, "near_means_within_angstrom": 0.35}}, "in_the_top_angstrom_of_a_cell_of_the_bare_face": "4 B and 2 Mo", "area_angstrom2": 93.5, "film_principal_strains": [0.0366, -0.0728], "angle_as_laid_between_film_shortest_in_plane_bond_and_face_shortest_repeat_degrees": 0.0, "k_mesh": [3, 2, 1], "crystals": ["MoB₂ is indexed in R-3m, with a = 3.010 Å, c = 20.848 Å, as DFT relaxed it. It started from the Materials Project's entry mp-2331, which PET-MAD relaxed first.", "Sb is indexed in R-3m, with a = 4.328 Å, c = 11.344 Å, as DFT relaxed it. It started from the Crystallography Open Database's entry 9009655, which PET-MAD relaxed first."], "structure_relaxed_by_PET_MAD": {"cell_angstrom": [[-7.245, -2.806, 0.0], [4.348, -11.226, 0.0], [0.0, 0.0, 30.434]], "elements": ["B", "B", "B", "B", "Mo", "Mo", "Mo", "Mo", "B", "B", "B", "B", "B", "B", "B", "B", "Mo", "Mo", "Mo", "Mo", "B", "B", "B", "B", "B", "B", "B", "B", "Mo", "Mo", "Mo", "Mo", "B", "B", "B", "B", "B", "B", "B", "B", "Mo", "Mo", "Mo", "Mo", "B", "B", "B", "B", "B", "B", "B", "B", "Mo", "Mo", "Mo", "Mo", "B", "B", "B", "B", "B", "B", "B", "B", "Mo", "Mo", "Mo", "Mo", "B", "B", "B", "B", "B", "B", "B", "B", "Mo", "Mo", "Mo", "Mo", "B", "B", "B", "B", "B", "B", "B", "B", "Mo", "Mo", "Mo", "Mo", "B", "B", "B", "B", "Sb", "Sb", "Sb", "Sb", "Sb", "Sb", "Sb", "Sb", "Sb", "Sb", "Sb", "Sb", "Sb", "Sb", "Sb", "Sb", "Sb", "Sb", "Sb", "Sb", "Sb", "Sb", "Sb", "Sb", "Sb", "Sb", "Sb", "Sb", "Sb", "Sb", "Sb", "Sb", "Sb", "Sb", "Sb", "Sb"], "positions_angstrom": [[1.516, -9.094, 5.642], [0.429, -6.287, 5.642], [-0.658, -3.481, 5.642], [2.604, -11.9, 5.642], [2.545, -7.082, 5.605], [1.458, -4.276, 5.605], [0.371, -1.469, 5.605], [3.632, -9.889, 5.605], [-2.551, -10.67, 5.5], [-3.638, -7.864, 5.5], [-4.725, -5.057, 5.5], [-1.464, -13.476, 5.5], [-2.606, -9.078, 6.03], [-3.693, -6.271, 6.03], [-4.78, -3.465, 6.03], [-1.519, -11.884, 6.03], [-0.509, -9.879, 6.47], [-1.596, -7.073, 6.47], [-2.683, -4.266, 6.47], [0.578, -12.686, 6.47], [0.593, -7.838, 6.341], [-0.494, -5.031, 6.341], [-1.581, -2.225, 6.341], [1.68, -10.644, 6.341], [1.91, -7.328, 7.714], [0.823, -4.522, 7.714], [-0.264, -1.716, 7.714], [2.998, -10.135, 7.714], [-3.121, -10.891, 7.805], [-4.208, -8.085, 7.805], [-5.295, -5.278, 7.805], [-2.034, -13.698, 7.805], [-2.01, -8.847, 7.842], [-3.097, -6.041, 7.842], [-4.184, -3.234, 7.842], [-0.923, -11.654, 7.842], [-1.106, -10.111, 8.647], [-2.194, -7.305, 8.647], [-3.281, -4.498, 8.647], [-4.368, -1.692, 8.647], [0.047, -8.051, 8.709], [-1.04, -5.244, 8.709], [-2.128, -2.438, 8.709], [1.134, -10.857, 8.709], [2.276, -8.801, 8.776], [1.189, -5.994, 8.776], [0.102, -3.188, 8.776], [-0.985, -0.382, 8.776], [-3.693, -11.118, 10.058], [-4.779, -8.307, 10.053], [-5.869, -5.499, 10.059], [-6.955, -2.696, 10.061], [-2.553, -9.062, 10.13], [-3.643, -6.248, 10.13], [-4.728, -3.441, 10.141], [-1.463, -11.868, 10.141], [-0.322, -9.816, 10.207], [-1.41, -7.002, 10.201], [-2.501, -4.19, 10.207], [-3.588, -1.391, 10.214], [-0.525, -8.28, 11.0], [-1.617, -5.462, 11.0], [-2.72, -2.665, 11.028], [0.544, -11.092, 11.028], [1.699, -9.037, 11.04], [0.613, -6.217, 11.038], [-0.483, -3.403, 11.04], [2.781, -11.834, 11.047], [-4.432, -9.783, 11.103], [-5.516, -6.984, 11.105], [-6.594, -4.166, 11.108], [-3.331, -12.593, 11.107], [-3.137, -9.284, 12.459], [-4.222, -6.482, 12.461], [-5.329, -3.674, 12.488], [-2.062, -12.108, 12.486], [-0.954, -10.031, 12.451], [-2.026, -7.243, 12.4], [-3.113, -4.461, 12.452], [0.124, -12.865, 12.483], [0.125, -8.024, 12.684], [-0.962, -5.217, 12.684], [-2.061, -2.416, 12.711], [1.201, -10.834, 12.71], [1.097, -9.259, 13.315], [-0.019, -6.466, 13.281], [-1.075, -3.65, 13.313], [2.189, -12.066, 13.339], [2.152, -7.235, 13.242], [1.067, -4.436, 13.244], [-0.032, -1.641, 13.271], [3.221, -10.042, 13.274], [-2.955, -10.826, 13.182], [-4.001, -8.009, 13.182], [-5.122, -5.222, 13.191], [-1.844, -13.629, 13.296], [-7.078, -4.864, 15.959], [-11.445, -4.44, 15.504], [-5.522, -8.609, 15.649], [-9.982, -8.028, 15.38], [-4.153, -12.425, 15.964], [-8.431, -12.027, 15.394], [-11.86, -6.761, 17.18], [-9.11, -3.545, 17.46], [-10.372, -10.476, 16.931], [-7.68, -7.328, 17.239], [-8.97, -14.238, 17.18], [-6.256, -11.015, 17.249], [-9.763, -5.951, 19.643], [-6.865, -2.677, 19.643], [-8.313, -9.693, 19.643], [-5.415, -6.419, 19.643], [-6.864, -13.435, 19.643], [-3.966, -10.161, 19.643], [-7.348, -5.016, 21.153], [-11.695, -4.548, 21.153], [-5.898, -8.758, 21.153], [-10.246, -8.29, 21.153], [-4.449, -12.499, 21.153], [-8.796, -12.032, 21.153], [-12.178, -6.886, 23.424], [-9.28, -3.612, 23.424], [-10.728, -10.628, 23.424], [-7.83, -7.354, 23.424], [-9.279, -14.37, 23.424], [-6.381, -11.096, 23.424], [-9.763, -5.951, 24.934], [-6.865, -2.677, 24.934], [-8.313, -9.693, 24.934], [-5.415, -6.419, 24.934], [-6.864, -13.435, 24.934], [-3.966, -10.161, 24.934]]}, "structure_relaxed_by_DFT": {"cell_angstrom": [[-7.245, -2.806, 0.0], [4.348, -11.226, 0.0], [0.0, 0.0, 30.434]], "elements": ["B", "B", "B", "B", "Mo", "Mo", "Mo", "Mo", "B", "B", "B", "B", "B", "B", "B", "B", "Mo", "Mo", "Mo", "Mo", "B", "B", "B", "B", "B", "B", "B", "B", "Mo", "Mo", "Mo", "Mo", "B", "B", "B", "B", "B", "B", "B", "B", "Mo", "Mo", "Mo", "Mo", "B", "B", "B", "B", "B", "B", "B", "B", "Mo", "Mo", "Mo", "Mo", "B", "B", "B", "B", "B", "B", "B", "B", "Mo", "Mo", "Mo", "Mo", "B", "B", "B", "B", "B", "B", "B", "B", "Mo", "Mo", "Mo", "Mo", "B", "B", "B", "B", "B", "B", "B", "B", "Mo", "Mo", "Mo", "Mo", "B", "B", "B", "B", "Sb", "Sb", "Sb", "Sb", "Sb", "Sb", "Sb", "Sb", "Sb", "Sb", "Sb", "Sb", "Sb", "Sb", "Sb", "Sb", "Sb", "Sb", "Sb", "Sb", "Sb", "Sb", "Sb", "Sb", "Sb", "Sb", "Sb", "Sb", "Sb", "Sb", "Sb", "Sb", "Sb", "Sb", "Sb", "Sb"], "positions_angstrom": [[1.516, -9.094, 5.642], [0.429, -6.287, 5.642], [-0.658, -3.481, 5.642], [2.604, -11.9, 5.642], [2.545, -7.082, 5.605], [1.458, -4.276, 5.605], [0.371, -1.469, 5.605], [3.632, -9.889, 5.605], [-2.551, -10.67, 5.5], [-3.638, -7.864, 5.5], [-4.725, -5.057, 5.5], [-1.464, -13.476, 5.5], [-2.606, -9.078, 6.03], [-3.693, -6.271, 6.03], [-4.78, -3.465, 6.03], [-1.519, -11.884, 6.03], [-0.509, -9.879, 6.47], [-1.596, -7.073, 6.47], [-2.683, -4.266, 6.47], [0.578, -12.686, 6.47], [0.593, -7.838, 6.341], [-0.494, -5.031, 6.341], [-1.581, -2.225, 6.341], [1.68, -10.644, 6.341], [1.91, -7.328, 7.714], [0.823, -4.522, 7.714], [-0.264, -1.716, 7.714], [2.998, -10.135, 7.714], [-3.121, -10.891, 7.805], [-4.208, -8.085, 7.805], [-5.295, -5.278, 7.805], [-2.034, -13.698, 7.805], [-2.01, -8.847, 7.842], [-3.097, -6.041, 7.842], [-4.184, -3.234, 7.842], [-0.923, -11.654, 7.842], [-1.106, -10.111, 8.647], [-2.194, -7.305, 8.647], [-3.281, -4.498, 8.647], [-4.368, -1.692, 8.647], [0.047, -8.051, 8.709], [-1.04, -5.244, 8.709], [-2.128, -2.438, 8.709], [1.134, -10.857, 8.709], [2.276, -8.801, 8.776], [1.189, -5.994, 8.776], [0.102, -3.188, 8.776], [-0.985, -0.382, 8.776], [-3.712, -11.123, 10.037], [-4.8, -8.314, 10.028], [-5.888, -5.505, 10.036], [-6.972, -2.7, 10.045], [-2.564, -9.062, 10.121], [-3.652, -6.255, 10.12], [-4.736, -3.446, 10.135], [-1.473, -11.868, 10.136], [-0.336, -9.814, 10.192], [-1.425, -7.007, 10.193], [-2.511, -4.198, 10.191], [-3.603, -1.395, 10.197], [-0.53, -8.275, 10.985], [-1.618, -5.466, 10.984], [-2.715, -2.662, 11.001], [0.548, -11.086, 11.002], [1.688, -9.04, 11.02], [0.602, -6.222, 11.025], [-0.493, -3.407, 11.02], [2.765, -11.838, 11.021], [-4.438, -9.784, 11.084], [-5.523, -6.984, 11.084], [-6.601, -4.17, 11.093], [-3.34, -12.59, 11.093], [-3.157, -9.295, 12.391], [-4.249, -6.482, 12.385], [-5.325, -3.677, 12.47], [-2.064, -12.096, 12.472], [-0.947, -10.033, 12.426], [-2.029, -7.238, 12.414], [-3.11, -4.447, 12.421], [0.14, -12.856, 12.463], [0.143, -8.014, 12.662], [-0.943, -5.204, 12.658], [-2.058, -2.409, 12.694], [1.204, -10.832, 12.696], [1.116, -9.25, 13.286], [0.01, -6.45, 13.273], [-1.059, -3.638, 13.285], [2.222, -12.05, 13.293], [2.179, -7.222, 13.24], [1.095, -4.419, 13.241], [-0.017, -1.635, 13.253], [3.234, -10.03, 13.253], [-2.949, -10.808, 13.209], [-4.011, -8.007, 13.139], [-5.108, -5.223, 13.21], [-1.864, -13.632, 13.261], [-7.143, -4.895, 15.935], [-11.576, -4.508, 15.433], [-5.606, -8.645, 15.667], [-10.171, -8.311, 15.168], [-4.218, -12.449, 15.939], [-8.739, -11.982, 15.199], [-11.881, -6.861, 17.066], [-9.202, -3.582, 17.347], [-10.549, -10.559, 17.116], [-7.925, -7.406, 16.986], [-9.036, -14.208, 17.069], [-6.473, -11.118, 17.013], [-9.907, -6.004, 19.514], [-7.009, -2.73, 19.514], [-8.458, -9.746, 19.514], [-5.56, -6.472, 19.514], [-7.009, -13.488, 19.514], [-4.111, -10.214, 19.514], [-7.492, -5.069, 21.024], [-11.84, -4.601, 21.024], [-6.043, -8.811, 21.024], [-10.39, -8.343, 21.024], [-4.594, -12.553, 21.024], [-8.941, -12.085, 21.024], [-12.322, -6.94, 23.295], [-9.424, -3.666, 23.295], [-10.873, -10.682, 23.295], [-7.975, -7.408, 23.295], [-9.424, -14.424, 23.295], [-6.526, -11.15, 23.295], [-9.907, -6.004, 24.805], [-7.009, -2.73, 24.805], [-8.458, -9.746, 24.805], [-5.56, -6.472, 24.805], [-7.009, -13.488, 24.805], [-4.111, -10.214, 24.805]]}, "work_of_adhesion_is_capped": "The calculated work to part is larger than the metal's own work of cohesion, so the work of adhesion is the latter. The work to part is the interface's, and a margin of under about 0.1 J/m² doesn't settle which would break first.", "run_times": ["search of a film's placings with PET-MAD (132 atoms): 58 s on 16 vCPUs (Intel Xeon).", "r²SCAN+rVV10 relaxation of a slab, 5 runs (36 to 132 atoms): 32 to 502 s each on 16 vCPUs (AMD EPYC)."]}